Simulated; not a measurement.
{"formula": "Ag5Cl8", "space_group": "C2/m", "property": "electric field gradients and quadrupole couplings", "method": {"name": "r²SCAN+rVV10", "program": "dft", "known_error": "In our tests on 74 crystals, none a known magnet or with a U, 83 quadrupole couplings lay typically 10% from the measured ones, but small ones can be far off, and in four salts with nearly degenerate d orbitals Fe's Mössbauer splittings were mostly 1.6 to 3 times too large."}, "notes": ["The gradients are for atoms at rest. Vzz is the tensor's principal value of largest size. A coupling is the size of eQVzz/h, for the isotope's tabulated quadrupole moment Q (Stone, IAEA, INDC(NDS)-0833, 2021). A site's number counts its element's sites in the structure's order.", "The gradients are those of the magnetic state, whose order, uneven filling of the orbitals or slight distortion can give a site a gradient or an asymmetry that the structure's symmetry forbids. Where it makes a site's atoms differ, the largest is given. An NQR line leaves out the hyperfine field of that order, which would split it.", "The remaining notes are on the crystal's structure and ground state.", "Without a U, r²SCAN+rVV10 can turn an insulating oxide or halide with moments into a metal.", "r²SCAN+rVV10 can give a metal moments that are too large, or that the real one lacks, and can choose the wrong order."], "caution": "Some of these results are doubtful; see the notes after them.", "values": {"sites": {"Ag1": {"Vzz_1e21_V_per_m2": 1.67, "asymmetry": 0.19}, "Ag2": {"Vzz_1e21_V_per_m2": -4.39, "asymmetry": 0.36}, "Ag3": {"Vzz_1e21_V_per_m2": 1.45, "asymmetry": 0.51}, "Cl1": {"Vzz_1e21_V_per_m2": -12.7, "asymmetry": 0.02, "Vzz_axis": "at 85° to its shortest bond (to Ag)", "isotope": "35Cl", "quadrupole_coupling_size_MHz": 25.1, "highest_NQR_line_MHz": 12.5}, "Cl2": {"Vzz_1e21_V_per_m2": -10.8, "asymmetry": 0.02, "Vzz_axis": "at 89° to its shortest bond (to Ag)", "isotope": "35Cl", "quadrupole_coupling_size_MHz": 21.2, "highest_NQR_line_MHz": 10.6}, "Cl3": {"Vzz_1e21_V_per_m2": 11.7, "asymmetry": 0.46, "Vzz_axis": "at 33° to its shortest bond (to Ag)", "isotope": "35Cl", "quadrupole_coupling_size_MHz": 23.2, "highest_NQR_line_MHz": 12.0}}}, "structure": {"cell": {"a": 11.977, "b": 7.305, "c": 8.83, "beta": 128.32}, "sites": [["Ag", "2a", 0, 0, 0], ["Ag", "4h", 0, 0.2548, 0.5], ["Ag", "4i", 0.2714, 0, 0.0121], ["Cl", "4i", 0.0434, 0, 0.353], ["Cl", "4i", 0.4466, 0, 0.6422], ["Cl", "8j", 0.1936, 0.2454, 0.1488]], "relaxed_in": "r²SCAN+rVV10", "starting_structure": "a calculated one from the Alexandria database"}, "ground_state": {"method": "r²SCAN+rVV10", "program": "dft", "energy_above_hull_meV_per_atom": 30, "magnetic_order": "ferromagnetic", "kind_of_order_is_decided_in_this_method": false}, "notes_on_the_results": {"notes": ["By Löwdin's projections, Cl1's p orbital along the axis of Vzz holds 1.95 electrons, and the two across it 1.76 each on average; Cl2's p orbital along the axis of Vzz holds 1.94 electrons, and the two across it 1.76 each on average; Cl3's p orbital along the axis of Vzz holds 1.72 electrons, and the two across it 1.89 each on average. These counts move charge from anions to cations, so they compare only between sites with like neighbours, and to about 0.03 electron. In our tests an imbalance of under 0.2 electron followed the gradient poorly.", "At Ag1, Ag2 and Ag3, a coarser mesh of k-points may change the gradient by up to a quarter, or by 0.04 × 10²¹ V/m² where it is small.", "The remaining notes are on the crystal's structure and ground state.", "The magnetic order is undecided, since the lowest states are too close to rank with confidence."]}, "run_times": {"this_property": ["r²SCAN+rVV10 single point with electric field gradients, 2 runs (13 atoms, spin-polarised): 55 s (294 k-points) and 2.1 min (648 k-points) on 16 vCPUs (Intel Xeon).", "r²SCAN+rVV10 single point (13 atoms, 336 k-points, spin-polarised): 77 s on 16 vCPUs (Intel Xeon).", "Together these used 68 vCPU-minutes."]}}